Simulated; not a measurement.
{"material": "amorphous Ge₁₃Se₅₀Te₃₇", "nominal_atomic_percent": {"Ge": 13.0, "Se": 50.0, "Te": 37.0}, "how_its_cells_were_made": "A learned potential (a NEP) cooled 6 melts of about 100 atoms (starting temperature 1200 K) at 0.7 K/ps, under 0.3 GPa, and another, PET-MAD, annealed them. VASP, in r²SCAN+rVV10 without spin, then relaxed each glass's atoms and volume at 0 K. The melts were cooled under a load, which was chosen to bring six trial glasses near their measured densities. So fast a quench leaves more disorder than a real glass has, and the composition may really crystallise or unmix.", "cell": "Number 6 of 6. One cell's values scatter about the glass's.", "atoms_in_the_cell": {"Ge": 13, "Se": 50, "Te": 37}, "structure": {"method": "A learned potential's quench, last relaxed in r²SCAN+rVV10 by our DFT code.", "cubic_cell_side_angstrom": 14.815, "positions_angstrom": {"Ge": [[8.49, 13.82, 5.06], [11.62, 12.14, 11.92], [10.39, 9.5, 14.57], [13.54, 0.7, 2.26], [4.07, 8.69, 6.23], [0.37, 5.2, 1.89], [11.19, 3.9, 7.42], [11.35, 0.43, 12.07], [12.35, 6.27, 14.76], [1.57, 14.58, 14.59], [10.43, 6.63, 6.27], [11.75, 0.15, 4.69], [12.82, 1.82, 9.03]], "Se": [[10.64, 1.66, 8.06], [14.06, 11.17, 4.23], [0.66, 1.71, 13.56], [13.56, 5.97, 3.46], [5.46, 11.61, 12.53], [13.48, 1.75, 4.41], [1.92, 8.62, 7.31], [11.56, 5.57, 2.1], [6.37, 0.42, 12.55], [6.51, 5.19, 0.85], [12.59, 8.65, 14.72], [9.55, 1.08, 4.71], [11.97, 13.75, 2.68], [12.45, 13.72, 13.53], [12.07, 13.45, 6.5], [3.92, 0.04, 0.23], [8.63, 7.89, 14.73], [12.51, 7.84, 6.23], [10.03, 11.21, 1.3], [13.57, 11.33, 10.84], [0.25, 9.4, 3.13], [0.81, 11.74, 5.93], [14.76, 8.26, 11.47], [3.08, 5.84, 10.89], [14.05, 14.7, 8.42], [7.09, 14.1, 6.96], [6.66, 6.67, 9.81], [12.65, 2.28, 11.34], [4.04, 9.06, 3.81], [8.63, 7.9, 5.54], [1.51, 12.67, 13.15], [2.16, 6.75, 2.29], [14.59, 5.47, 14.44], [7.33, 13.21, 3.07], [10.52, 13.69, 10.45], [9.98, 5.67, 8.4], [3.82, 5.84, 13.11], [11.07, 5.15, 13.18], [13.53, 3.79, 7.92], [0.63, 14.14, 1.9], [4.83, 8.64, 0.0], [5.12, 6.54, 6.66], [12.86, 2.22, 0.54], [7.01, 3.48, 6.49], [1.25, 3.1, 2.5], [9.82, 10.68, 12.54], [9.54, 1.54, 13.17], [6.9, 5.0, 11.44], [5.15, 10.76, 6.71], [10.81, 4.48, 5.16]], "Te": [[5.46, 10.81, 9.22], [9.94, 9.74, 3.46], [4.0, 0.99, 2.7], [8.35, 8.33, 10.92], [3.16, 5.16, 7.62], [4.09, 13.51, 4.23], [1.42, 14.76, 9.79], [8.27, 7.66, 2.52], [7.67, 4.14, 4.13], [3.45, 0.86, 7.9], [12.17, 6.34, 11.12], [10.19, 11.91, 5.71], [5.58, 11.01, 0.22], [1.26, 10.72, 1.06], [8.23, 10.32, 9.07], [13.51, 7.88, 8.63], [2.42, 2.11, 11.69], [5.16, 4.71, 2.95], [0.33, 5.71, 10.94], [7.04, 0.6, 1.63], [3.91, 13.63, 12.28], [1.5, 6.38, 4.75], [8.59, 3.28, 10.48], [6.54, 2.95, 14.16], [2.21, 8.61, 14.47], [12.43, 10.48, 8.74], [9.72, 0.26, 0.6], [2.24, 9.54, 11.34], [4.66, 3.02, 9.25], [6.86, 1.11, 10.19], [2.25, 3.73, 5.1], [1.68, 14.07, 5.53], [6.45, 9.73, 3.46], [3.73, 3.41, 14.01], [1.89, 10.68, 8.83], [5.87, 1.23, 5.82], [10.65, 2.8, 1.65]]}}, "density": {"method": "The volume that VASP's r²SCAN+rVV10 gave after the learned potential's quench.", "known_error": "It was about 4% under the measured density in 32 chalcogenide glasses and films.", "g_per_cm3": 4.91}, "thermal_conductivity": {"method": "Calculated by the harmonic theory of Allen and Feldman, in r²SCAN+rVV10 without spin, by our plane-wave PAW DFT code. That relaxed the cell's atoms again at its volume, to 0.003 eV/Å, and found its force constants by perturbation theory, at 300 eV and Γ. They were interpolated to 4×4×4 wavevectors, with the long-ranged forces of the Born charges. A mode's diffusivity sums its couplings to the others by the heat flux, and we gave that sum's delta function a Gaussian's standard deviation of 0.32 meV, which is four spacings of the lower half of the modes. The modes have Bose–Einstein statistics, and the structure is frozen at every temperature. Anharmonicity, the long free paths of sound waves, any electrons' heat and a film's interfaces are left out.", "known_error": "It usually reads low, and it failed its check on changes. For about 35 chalcogenide glasses and films at room temperature, it gave a median of about 0.75 of the measured value, and 0.6 to 1.15 for eight in ten. Most bulk selenides read about 0.7, as did Ge₂Sb₂Te₅, the best-measured film, while one laboratory's films and two Te-rich glasses mostly read high. It followed the changes among bulk Ge–Ga–Se glasses, but among like tellurides it did worse than assuming none. Other temperatures are unchecked, and many such glasses soften or crystallise below 600 K.", "cautions": ["Some of these results are doubtful; see the notes after them."], "at_300_k_w_per_m_k": 0.137, "along_x_y_and_z_at_300_k_w_per_m_k": [0.126, 0.123, 0.161], "by_temperature_w_per_m_k": {"100 K": 0.128, "150 K": 0.133, "200 K": 0.135, "250 K": 0.136, "300 K": 0.137, "400 K": 0.137, "500 K": 0.137, "600 K": 0.138}, "notes_on_the_results": {"cautions": ["In this cell, some interpolated modes away from Γ are imaginary, and are left out."]}}, "dielectric_response": {"method": "Perturbation theory in r²SCAN+rVV10 by our DFT code, on one shifted k-point, with the ions' part from the harmonic modes at Γ. One soft mode can dominate that part in a cell.", "known_error": "These weren't checked against measurements, and defect levels in a quenched cell's gap can inflate them. In 99 chalcogenide cells the electronic constant was a median 6% above that of a method in VASP, and the static one 9%. In this cell, the program warned that the k-points may be too few for this response.", "electronic_dielectric_constant": 11.7, "static_dielectric_constant": 20.7, "mean_born_charges_e": {"Ge": 2.56, "Se": -1.1, "Te": 0.59}}, "run_times": ["r²SCAN+rVV10 relaxation, perturbation theory with a field and Allen–Feldman sums in our DFT code (100 atoms): 2,693 s on 16 vCPUs (AMD EPYC)."]}